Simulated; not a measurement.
{"formula": "YAgHfS4", "space_group": "Imma", "property": "surface energy and band edges", "of": {"face": "(0 1 1)", "termination": "half a plane of Y, with Ag at 0.77 Å beneath it as cut"}, "method": {"name": "r²SCAN on a slab, with HSE06 for the band edges that are marked so", "program": "dft", "known_error": "In our tests on ten faces, ionisation energies were on average 0.4 eV off in HSE06 and 0.8 in r²SCAN, and up to 1.1 and 1.7 too low (MgO), and seven faces' affinities 0.3 and 0.4 eV off on average, and up to 0.9 and 1.2; the surface energy is untested."}, "notes": ["The cut leaves half of one plane on each side, and a face that ends in a whole plane can have very different values.", "The cut breaks 5.9 Y–S (2.71 to 2.75 Å) and 3.9 Ag–S (2.57 Å) bonds per nm², for the two new faces together.", "The slab is bare and stoichiometric. A learned potential (PET-OMat) chose its cut and starting positions, from which r²SCAN relaxed it, with its middle held. A reconstruction may have been missed.", "The values leave out spin–orbit coupling.", "The remaining notes are on the crystal's structure and ground state.", "r²SCAN puts Cu's and Ag's filled d levels too high, so such a compound's gap is typically 0.6 to 1.1 eV too narrow, and can close."], "caution": "Some of these results are doubtful; see the notes after them.", "values": {"surface_energy_J_per_m2": 0.68, "ionisation_energy_eV": 4.25, "electron_affinity_eV": 3.17, "ionisation_energy_hse06_eV": 4.6, "electron_affinity_hse06_eV": 2.94, "gap_at_face_eV": 1.08, "tensile_surface_stress_averaged_over_directions_N_per_m": -0.3, "outer_atoms_move_out_from_slab_middle_A": {"Y": -0.35}}, "structure": {"cell": {"a": 7.56, "b": 7.89, "c": 11.002}, "sites": [["Ag", "4e", 0, 0.25, 0.6291], ["Y", "4a", 0, 0, 0], ["Hf", "4c", 0.25, 0.25, 0.25], ["S", "8h", 0, 0.0276, 0.249], ["S", "8i", 0.2439, 0.25, 0.0198]], "relaxed_in": "r²SCAN", "starting_structure": "a calculated one from the Alexandria database", "slab": {"atoms": 84, "thickness_A": 19.2, "surface_cell": {"a": 7.75, "b": 13.21, "gamma": 88.3}}}, "ground_state": {"method": "r²SCAN", "program": "dft", "energy_above_hull_meV_per_atom": 0, "magnetic_order": "none"}, "notes_on_the_results": {"notes": ["Relaxing moves Ag atoms by up to 1.8 Å, so the values are of a face that has rearranged, and may no longer end as it was cut."]}, "run_times": {"this_property": ["The learned potential PET-OMat, first guess at the structure, which DFT may not use (14 atoms): 8 s on 4 vCPUs (Intel Xeon).", "The learned potential PET-OMat, screening and relaxations of candidate slabs, 3 runs (at most 128 atoms): from 2.3 min (1 face) to 13 min (12 faces) on 16 vCPUs (AMD EPYC), summing to 18 min.", "r²SCAN single point, 20 runs: from 8 s (28 atoms, 30 k-points) to 3.3 min (84 atoms, 28 k-points, cell with vacuum) on 16 vCPUs (AMD EPYC), summing to 17 min.", "r²SCAN single point, 2 runs: 10 s (14 atoms, 45 k-points) and 27 s (28 atoms, 24 k-points) on 4 vCPUs (AMD EPYC).", "r²SCAN relaxation in a fixed cell, 6 runs (6 k-points, cell with vacuum): from 43 s (56 atoms, 6 steps) to 4.2 min (84 atoms, 11 steps) on 16 vCPUs (AMD EPYC), summing to 14 min.", "r²SCAN single point with band energies, 3 runs (84 atoms, cell with vacuum): from 2.4 min to 3.6 min (both of those: 6 k-points, bands at 17 k-points) on 16 vCPUs (AMD EPYC), summing to 8.6 min.", "r²SCAN single point with band energies, 2 runs (14 atoms, bands at 1 k-point): 7 s (3×3×3 k-mesh) and 8 s (48 k-points) on 4 vCPUs (AMD EPYC).", "HSE06 single point, 4 runs: from 17 s (14 atoms, 48 k-points) to 5.6 min (56 atoms, 6 k-points, cell with vacuum) on 16 vCPUs (AMD EPYC), summing to 8.7 min.", "Together these used 18 vCPU-hours.", "These runs were for 5 cuts of its faces together."]}}